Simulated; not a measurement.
{"formula": "ScSi", "space_group": "Cmcm", "property": "a calculation that gave no result", "of": {"calculation": "a search for hops in a learned potential", "settings": {"ion": "Sc", "by": "vacancy"}}, "method": {"name": "a search for hops in a learned potential, for the crystal as relaxed in r²SCAN", "program": "UPET 0.3.1, and the DFT code"}, "structure": {"cell": {"a": 3.992, "b": 9.892, "c": 3.663}, "sites": [["Sc", "4c", 0, 0.139, 0.25], ["Si", "4c", 0, 0.4193, 0.25]], "relaxed_in": "r²SCAN", "starting_structure": "a calculated one from the Materials Project"}, "ground_state": {"method": "r²SCAN", "program": "dft", "energy_above_hull_meV_per_atom": 0, "magnetic_order": "none"}, "notes_on_the_results": {"notes": ["No barrier is given for Sc by vacancies, since the lowest path that was found between Sc's own sites needs a hop of 3.49 Å, while Si's lie 2.77 Å from them, so that a cycle of jumps through those, which isn't tried, may be lower. So DFT had no sound path to calculate. The search ran in the learned potential PET-MAD, in a supercell of 48 atoms that repeats every 9.9 Å, with the crystal's lattice held. The vacancy and its saddles were then relaxed again in a cell of 288 atoms (17.7 Å), whose energies are given. Energies are counted from the vacancy's lowest form. The lowest hops are one of 3.49 Å, with its saddle at 2.16 eV; one of 3.30 Å along ⟨012⟩, at 2.70 eV; one of 3.66 Å along c, at 3.32 eV. Of 4 candidate hops, 3 were followed to a saddle. As the potential relaxes them, without DFT, the hops that it followed to a saddle cross the crystal in the ac plane at 2.16 eV, which fails a check and may be far off. That figure doesn't count as a value. Every barrier, place, length and energy here, but the perfect crystal's, comes from structures that the learned potential relaxed and DFT didn't. Within one search, any second potential only recalculates the energies, with no atom moved, and its figures aren't given here."]}, "run_times": {"this_calculation": ["The learned potential PET-MAD, relaxations and nudged elastic bands for a vacancy's hops (47 atoms, at least 3 paths, minima and saddles relaxed again with 287 atoms): 2.5 min on 16 vCPUs (AMD EPYC)."]}}